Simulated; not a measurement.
{"series": "A molecule breaks one of a surface atom's bonds (the etchant: HF; the proton's relay: none; the surface: Si(100)-(2×1), with one F on each dimer atom; the site: 1; the atom's end groups at first: F; the reacting element: Sn; the kind of bond: one to the solid; the earlier steps' gas: F₂)", "what_changes": "the number of earlier steps on that atom, and where an atom has unlike bonds the one that breaks", "about": "These values are gathered from the members' own records, and the series may have further members that aren't given here. A pair of members is compared in the methods that have both. The methods disagree on it if two put it in opposite orders, each by more than any stated margin, and it's otherwise too close to tell if one is within that margin. Signs are counted likewise. A percentage is null where the mean size is within the margin. Agreement between methods doesn't show that they're right.", "quantities": [{"quantity": "the barrier from the lowest earlier minimum on the surface to the saddle, in eV", "methods_and_checks": [{"for": ["0, (*Si)₂(*SiF)SnF, bond to *Si (a back bond)", "0, (*Si)₂(*SiF)SnF, bond to *SiF (a dimer bond)", "1, (*Si)₂SnF₂, bond to *Si (a back bond)"], "about": "Plane-wave PAW DFT on slabs in VASP 6.6.1, with no zero-point terms. A learned potential proposed the structures, r²SCAN+rVV10 converged them, and any other method is a single point on those. Where 17 saddles from the same search were set against experiments, mostly for small molecules on silicon and metals, r²SCAN+rVV10's energy from the gas was off by 0.38 eV on average (70% of their mean size), and too low in 16. Against seven measured activation energies of eliminations from silanes, halodisilanes and germanes in the gas, r²SCAN+rVV10 with zero-point terms was off by 0.18 eV on average (8%), and missed our mark on the changes between like reactions (0.28 eV off, or about 100% of their mean size). On those molecules ωB97M-V (7%) and CCSD(T) (5%) met our marks. The highest step of one atom's removal didn't predict the measured activation energies of eight whole etches of Si and SiO₂, and missed our mark. Three of those, all by halogens or their atoms, had a stage for which no path to a stable product was found, and the other five were off by 0.8 eV on average (about 80%). These checks, and any counts of repeated searches, are from calculations in our DFT code, another code. The quickest 26 of 28 steps that were searched afresh in both codes had the same sort of outcome, though in one a search found only a part of the path. Their r²SCAN+rVV10 barriers and other energies differed by a mean 0.018 eV (under 2%), and by at most 0.05 eV but for two reaction energies (0.13 and 0.28 eV), whose searches probably found different products. The other 2 weren't compared. RPBE has no dispersion term, so can put a state that dispersion binds, as it does a large adsorbed molecule, far too high. The methods' agreement is therefore also counted without it. A value “on a cluster” is a hybrid's on the slab, corrected to the named method on a cluster that is cut from it, and so isn't independent of that hybrid's."}, {"for": ["2, (*Si)SnF₃, bond to *Si (a back bond)"], "about": "Plane-wave PAW DFT on slabs in VASP 6.6.1, with no zero-point terms. A learned potential proposed the structures, r²SCAN+rVV10 converged them, and any other method is a single point on those. Where 17 saddles from the same search were set against experiments, mostly for small molecules on silicon and metals, r²SCAN+rVV10's energy from the gas was off by 0.38 eV on average (70% of their mean size), and too low in 16. Against seven measured activation energies of eliminations from silanes, halodisilanes and germanes in the gas, r²SCAN+rVV10 with zero-point terms was off by 0.18 eV on average (8%), and missed our mark on the changes between like reactions (0.28 eV off, or about 100% of their mean size). On those molecules ωB97M-V (7%) and CCSD(T) (5%) met our marks. The highest step of one atom's removal didn't predict the measured activation energies of eight whole etches of Si and SiO₂, and missed our mark. Three of those, all by halogens or their atoms, had a stage for which no path to a stable product was found, and the other five were off by 0.8 eV on average (about 80%). These checks, and any counts of repeated searches, are from calculations in our DFT code, another code. The quickest 26 of 28 steps that were searched afresh in both codes had the same sort of outcome, though in one a search found only a part of the path. Their r²SCAN+rVV10 barriers and other energies differed by a mean 0.018 eV (under 2%), and by at most 0.05 eV but for two reaction energies (0.13 and 0.28 eV), whose searches probably found different products. The other 2 weren't compared. RPBE has no dispersion term, so can put a state that dispersion binds, as it does a large adsorbed molecule, far too high. The methods' agreement is therefore also counted without it."}], "members": [{"member": "0, (*Si)₂(*SiF)SnF, bond to *Si (a back bond)", "r²SCAN+rVV10": 1.62, "HSE06-D3(BJ)": 1.8, "rev-vdW-DF2": 1.57, "RPBE": 1.54, "ωB97M-V on a cluster": 1.9}, {"member": "0, (*Si)₂(*SiF)SnF, bond to *SiF (a dimer bond)", "r²SCAN+rVV10": 1.45, "HSE06-D3(BJ)": 1.53, "rev-vdW-DF2": 1.36, "RPBE": 1.37, "ωB97M-V on a cluster": 1.59}, {"member": "1, (*Si)₂SnF₂, bond to *Si (a back bond)", "r²SCAN+rVV10": 1.53, "CCSD(T) on a cluster": 1.88, "HSE06-D3(BJ)": 1.73, "rev-vdW-DF2": 1.52, "RPBE": 1.49, "ωB97M-V on a cluster": 1.86}, {"member": "2, (*Si)SnF₃, bond to *Si (a back bond)", "note": "Earlier steps left its group in a pit, and the value includes the relief of any strain there.", "r²SCAN+rVV10": 1.87, "HSE06-D3(BJ)": 2.06, "rev-vdW-DF2": 1.83, "RPBE": 1.78}], "agreement": {"margin": 0.03, "all methods but RPBE and ωB97M-V on a cluster and CCSD(T) on a cluster": {"on_each_member's_sign": {"agree": 4, "disagree": 0}, "on_each_pair's_order": {"agree": 6, "disagree": 0}}, "all methods": {"on_each_member's_sign": {"agree": 4, "disagree": 0}, "on_each_pair's_order": {"agree": 6, "disagree": 0}}, "HSE06-D3(BJ) against r²SCAN+rVV10": {"on_each_member's_sign": {"agree": 4, "disagree": 0}, "on_each_pair's_order": {"agree": 6, "disagree": 0}, "mean_difference": 0.162, "mean_absolute_difference_as_percent_of_the_mean_size": 10.0, "mean_absolute_difference_in_changes_between_members_as_percent_of_their_mean_size": 27.4}, "rev-vdW-DF2 against r²SCAN+rVV10": {"on_each_member's_sign": {"agree": 4, "disagree": 0}, "on_each_pair's_order": {"agree": 6, "disagree": 0}, "mean_difference": -0.0475, "mean_absolute_difference_as_percent_of_the_mean_size": 2.9, "mean_absolute_difference_in_changes_between_members_as_percent_of_their_mean_size": 18.5}, "RPBE against r²SCAN+rVV10": {"on_each_member's_sign": {"agree": 4, "disagree": 0}, "on_each_pair's_order": {"agree": 6, "disagree": 0}, "mean_difference": -0.0725, "mean_absolute_difference_as_percent_of_the_mean_size": 4.5, "mean_absolute_difference_in_changes_between_members_as_percent_of_their_mean_size": 11.1}, "ωB97M-V on a cluster against r²SCAN+rVV10": {"on_each_member's_sign": {"agree": 3, "disagree": 0}, "on_each_pair's_order": {"agree": 3, "disagree": 0}, "mean_difference": 0.25, "mean_absolute_difference_as_percent_of_the_mean_size": 16.3, "mean_absolute_difference_in_changes_between_members_as_percent_of_their_mean_size": 111.8}}}, {"quantity": "the largest rise on the whole way from the reactants to the products, any desorption included, in eV", "methods_and_checks": [{"for": ["0, (*Si)₂(*SiF)SnF, bond to *Si (a back bond)", "0, (*Si)₂(*SiF)SnF, bond to *SiF (a dimer bond)", "1, (*Si)₂SnF₂, bond to *Si (a back bond)"], "about": "Plane-wave PAW DFT on slabs in VASP 6.6.1, with no zero-point terms. A learned potential proposed the structures, r²SCAN+rVV10 converged them, and any other method is a single point on those. Where 17 saddles from the same search were set against experiments, mostly for small molecules on silicon and metals, r²SCAN+rVV10's energy from the gas was off by 0.38 eV on average (70% of their mean size), and too low in 16. Against seven measured activation energies of eliminations from silanes, halodisilanes and germanes in the gas, r²SCAN+rVV10 with zero-point terms was off by 0.18 eV on average (8%), and missed our mark on the changes between like reactions (0.28 eV off, or about 100% of their mean size). On those molecules ωB97M-V (7%) and CCSD(T) (5%) met our marks. The highest step of one atom's removal didn't predict the measured activation energies of eight whole etches of Si and SiO₂, and missed our mark. Three of those, all by halogens or their atoms, had a stage for which no path to a stable product was found, and the other five were off by 0.8 eV on average (about 80%). These checks, and any counts of repeated searches, are from calculations in our DFT code, another code. The quickest 26 of 28 steps that were searched afresh in both codes had the same sort of outcome, though in one a search found only a part of the path. Their r²SCAN+rVV10 barriers and other energies differed by a mean 0.018 eV (under 2%), and by at most 0.05 eV but for two reaction energies (0.13 and 0.28 eV), whose searches probably found different products. The other 2 weren't compared. RPBE has no dispersion term, so can put a state that dispersion binds, as it does a large adsorbed molecule, far too high. The methods' agreement is therefore also counted without it. A value “on a cluster” is a hybrid's on the slab, corrected to the named method on a cluster that is cut from it, and so isn't independent of that hybrid's."}, {"for": ["2, (*Si)SnF₃, bond to *Si (a back bond)"], "about": "Plane-wave PAW DFT on slabs in VASP 6.6.1, with no zero-point terms. A learned potential proposed the structures, r²SCAN+rVV10 converged them, and any other method is a single point on those. Where 17 saddles from the same search were set against experiments, mostly for small molecules on silicon and metals, r²SCAN+rVV10's energy from the gas was off by 0.38 eV on average (70% of their mean size), and too low in 16. Against seven measured activation energies of eliminations from silanes, halodisilanes and germanes in the gas, r²SCAN+rVV10 with zero-point terms was off by 0.18 eV on average (8%), and missed our mark on the changes between like reactions (0.28 eV off, or about 100% of their mean size). On those molecules ωB97M-V (7%) and CCSD(T) (5%) met our marks. The highest step of one atom's removal didn't predict the measured activation energies of eight whole etches of Si and SiO₂, and missed our mark. Three of those, all by halogens or their atoms, had a stage for which no path to a stable product was found, and the other five were off by 0.8 eV on average (about 80%). These checks, and any counts of repeated searches, are from calculations in our DFT code, another code. The quickest 26 of 28 steps that were searched afresh in both codes had the same sort of outcome, though in one a search found only a part of the path. Their r²SCAN+rVV10 barriers and other energies differed by a mean 0.018 eV (under 2%), and by at most 0.05 eV but for two reaction energies (0.13 and 0.28 eV), whose searches probably found different products. The other 2 weren't compared. RPBE has no dispersion term, so can put a state that dispersion binds, as it does a large adsorbed molecule, far too high. The methods' agreement is therefore also counted without it."}], "members": [{"member": "0, (*Si)₂(*SiF)SnF, bond to *Si (a back bond)", "r²SCAN+rVV10": 1.62, "HSE06-D3(BJ)": 1.8, "rev-vdW-DF2": 1.57, "RPBE": 1.54, "ωB97M-V on a cluster": 1.9}, {"member": "0, (*Si)₂(*SiF)SnF, bond to *SiF (a dimer bond)", "r²SCAN+rVV10": 1.45, "HSE06-D3(BJ)": 1.53, "rev-vdW-DF2": 1.36, "RPBE": 1.37, "ωB97M-V on a cluster": 1.59}, {"member": "1, (*Si)₂SnF₂, bond to *Si (a back bond)", "r²SCAN+rVV10": 1.53, "CCSD(T) on a cluster": 1.88, "HSE06-D3(BJ)": 1.73, "rev-vdW-DF2": 1.52, "RPBE": 1.49, "ωB97M-V on a cluster": 1.86}, {"member": "2, (*Si)SnF₃, bond to *Si (a back bond)", "note": "Earlier steps left its group in a pit, and the value includes the relief of any strain there.", "r²SCAN+rVV10": 1.87, "HSE06-D3(BJ)": 2.06, "rev-vdW-DF2": 1.83, "RPBE": 1.78}], "agreement": {"margin": 0.03, "all methods but RPBE and ωB97M-V on a cluster and CCSD(T) on a cluster": {"on_each_member's_sign": {"agree": 4, "disagree": 0}, "on_each_pair's_order": {"agree": 6, "disagree": 0}}, "all methods": {"on_each_member's_sign": {"agree": 4, "disagree": 0}, "on_each_pair's_order": {"agree": 6, "disagree": 0}}, "HSE06-D3(BJ) against r²SCAN+rVV10": {"on_each_member's_sign": {"agree": 4, "disagree": 0}, "on_each_pair's_order": {"agree": 6, "disagree": 0}, "mean_difference": 0.162, "mean_absolute_difference_as_percent_of_the_mean_size": 10.0, "mean_absolute_difference_in_changes_between_members_as_percent_of_their_mean_size": 27.4}, "rev-vdW-DF2 against r²SCAN+rVV10": {"on_each_member's_sign": {"agree": 4, "disagree": 0}, "on_each_pair's_order": {"agree": 6, "disagree": 0}, "mean_difference": -0.0475, "mean_absolute_difference_as_percent_of_the_mean_size": 2.9, "mean_absolute_difference_in_changes_between_members_as_percent_of_their_mean_size": 18.5}, "RPBE against r²SCAN+rVV10": {"on_each_member's_sign": {"agree": 4, "disagree": 0}, "on_each_pair's_order": {"agree": 6, "disagree": 0}, "mean_difference": -0.0725, "mean_absolute_difference_as_percent_of_the_mean_size": 4.5, "mean_absolute_difference_in_changes_between_members_as_percent_of_their_mean_size": 11.1}, "ωB97M-V on a cluster against r²SCAN+rVV10": {"on_each_member's_sign": {"agree": 3, "disagree": 0}, "on_each_pair's_order": {"agree": 3, "disagree": 0}, "mean_difference": 0.25, "mean_absolute_difference_as_percent_of_the_mean_size": 16.3, "mean_absolute_difference_in_changes_between_members_as_percent_of_their_mean_size": 111.8}}}, {"quantity": "the saddle's energy from the gas, in eV", "methods_and_checks": [{"for": ["0, (*Si)₂(*SiF)SnF, bond to *Si (a back bond)", "0, (*Si)₂(*SiF)SnF, bond to *SiF (a dimer bond)", "1, (*Si)₂SnF₂, bond to *Si (a back bond)"], "about": "Plane-wave PAW DFT on slabs in VASP 6.6.1, with no zero-point terms. A learned potential proposed the structures, r²SCAN+rVV10 converged them, and any other method is a single point on those. Where 17 saddles from the same search were set against experiments, mostly for small molecules on silicon and metals, r²SCAN+rVV10's energy from the gas was off by 0.38 eV on average (70% of their mean size), and too low in 16. Against seven measured activation energies of eliminations from silanes, halodisilanes and germanes in the gas, r²SCAN+rVV10 with zero-point terms was off by 0.18 eV on average (8%), and missed our mark on the changes between like reactions (0.28 eV off, or about 100% of their mean size). On those molecules ωB97M-V (7%) and CCSD(T) (5%) met our marks. The highest step of one atom's removal didn't predict the measured activation energies of eight whole etches of Si and SiO₂, and missed our mark. Three of those, all by halogens or their atoms, had a stage for which no path to a stable product was found, and the other five were off by 0.8 eV on average (about 80%). These checks, and any counts of repeated searches, are from calculations in our DFT code, another code. The quickest 26 of 28 steps that were searched afresh in both codes had the same sort of outcome, though in one a search found only a part of the path. Their r²SCAN+rVV10 barriers and other energies differed by a mean 0.018 eV (under 2%), and by at most 0.05 eV but for two reaction energies (0.13 and 0.28 eV), whose searches probably found different products. The other 2 weren't compared. RPBE has no dispersion term, so can put a state that dispersion binds, as it does a large adsorbed molecule, far too high. The methods' agreement is therefore also counted without it. A value “on a cluster” is a hybrid's on the slab, corrected to the named method on a cluster that is cut from it, and so isn't independent of that hybrid's."}, {"for": ["2, (*Si)SnF₃, bond to *Si (a back bond)"], "about": "Plane-wave PAW DFT on slabs in VASP 6.6.1, with no zero-point terms. A learned potential proposed the structures, r²SCAN+rVV10 converged them, and any other method is a single point on those. Where 17 saddles from the same search were set against experiments, mostly for small molecules on silicon and metals, r²SCAN+rVV10's energy from the gas was off by 0.38 eV on average (70% of their mean size), and too low in 16. Against seven measured activation energies of eliminations from silanes, halodisilanes and germanes in the gas, r²SCAN+rVV10 with zero-point terms was off by 0.18 eV on average (8%), and missed our mark on the changes between like reactions (0.28 eV off, or about 100% of their mean size). On those molecules ωB97M-V (7%) and CCSD(T) (5%) met our marks. The highest step of one atom's removal didn't predict the measured activation energies of eight whole etches of Si and SiO₂, and missed our mark. Three of those, all by halogens or their atoms, had a stage for which no path to a stable product was found, and the other five were off by 0.8 eV on average (about 80%). These checks, and any counts of repeated searches, are from calculations in our DFT code, another code. The quickest 26 of 28 steps that were searched afresh in both codes had the same sort of outcome, though in one a search found only a part of the path. Their r²SCAN+rVV10 barriers and other energies differed by a mean 0.018 eV (under 2%), and by at most 0.05 eV but for two reaction energies (0.13 and 0.28 eV), whose searches probably found different products. The other 2 weren't compared. RPBE has no dispersion term, so can put a state that dispersion binds, as it does a large adsorbed molecule, far too high. The methods' agreement is therefore also counted without it."}], "members": [{"member": "0, (*Si)₂(*SiF)SnF, bond to *Si (a back bond)", "r²SCAN+rVV10": 0.95, "HSE06-D3(BJ)": 1.26, "rev-vdW-DF2": 0.97, "RPBE": 1.35, "ωB97M-V on a cluster": 1.31}, {"member": "0, (*Si)₂(*SiF)SnF, bond to *SiF (a dimer bond)", "r²SCAN+rVV10": 0.77, "HSE06-D3(BJ)": 0.98, "rev-vdW-DF2": 0.76, "RPBE": 1.18, "ωB97M-V on a cluster": 1.02}, {"member": "1, (*Si)₂SnF₂, bond to *Si (a back bond)", "r²SCAN+rVV10": 1.06, "CCSD(T) on a cluster": 1.55, "HSE06-D3(BJ)": 1.39, "rev-vdW-DF2": 1.15, "RPBE": 1.5, "ωB97M-V on a cluster": 1.47}, {"member": "2, (*Si)SnF₃, bond to *Si (a back bond)", "note": "Earlier steps left its group in a pit, and the value includes the relief of any strain there.", "r²SCAN+rVV10": 1.38, "HSE06-D3(BJ)": 1.72, "rev-vdW-DF2": 1.46, "RPBE": 1.78}], "agreement": {"margin": 0.03, "all methods but RPBE and ωB97M-V on a cluster and CCSD(T) on a cluster": {"on_each_member's_sign": {"agree": 4, "disagree": 0}, "on_each_pair's_order": {"agree": 6, "disagree": 0}}, "all methods": {"on_each_member's_sign": {"agree": 4, "disagree": 0}, "on_each_pair's_order": {"agree": 6, "disagree": 0}}, "HSE06-D3(BJ) against r²SCAN+rVV10": {"on_each_member's_sign": {"agree": 4, "disagree": 0}, "on_each_pair's_order": {"agree": 6, "disagree": 0}, "mean_difference": 0.297, "mean_absolute_difference_as_percent_of_the_mean_size": 28.6, "mean_absolute_difference_in_changes_between_members_as_percent_of_their_mean_size": 21.1}, "rev-vdW-DF2 against r²SCAN+rVV10": {"on_each_member's_sign": {"agree": 4, "disagree": 0}, "on_each_pair's_order": {"agree": 6, "disagree": 0}, "mean_difference": 0.045, "mean_absolute_difference_as_percent_of_the_mean_size": 4.8, "mean_absolute_difference_in_changes_between_members_as_percent_of_their_mean_size": 18.6}, "RPBE against r²SCAN+rVV10": {"on_each_member's_sign": {"agree": 4, "disagree": 0}, "on_each_pair's_order": {"agree": 6, "disagree": 0}, "mean_difference": 0.413, "mean_absolute_difference_as_percent_of_the_mean_size": 39.7, "mean_absolute_difference_in_changes_between_members_as_percent_of_their_mean_size": 6.7}, "ωB97M-V on a cluster against r²SCAN+rVV10": {"on_each_member's_sign": {"agree": 3, "disagree": 0}, "on_each_pair's_order": {"agree": 3, "disagree": 0}, "mean_difference": 0.34, "mean_absolute_difference_as_percent_of_the_mean_size": 36.7, "mean_absolute_difference_in_changes_between_members_as_percent_of_their_mean_size": 55.2}}}, {"quantity": "the adsorption energy, in eV", "methods_and_checks": [{"for": ["0, (*Si)₂(*SiF)SnF, bond to *Si (a back bond)", "0, (*Si)₂(*SiF)SnF, bond to *SiF (a dimer bond)", "1, (*Si)₂SnF₂, bond to *Si (a back bond)"], "about": "Plane-wave PAW DFT on slabs in VASP 6.6.1, with no zero-point terms. A learned potential proposed the structures, r²SCAN+rVV10 converged them, and any other method is a single point on those. Where 17 saddles from the same search were set against experiments, mostly for small molecules on silicon and metals, r²SCAN+rVV10's energy from the gas was off by 0.38 eV on average (70% of their mean size), and too low in 16. Against seven measured activation energies of eliminations from silanes, halodisilanes and germanes in the gas, r²SCAN+rVV10 with zero-point terms was off by 0.18 eV on average (8%), and missed our mark on the changes between like reactions (0.28 eV off, or about 100% of their mean size). On those molecules ωB97M-V (7%) and CCSD(T) (5%) met our marks. The highest step of one atom's removal didn't predict the measured activation energies of eight whole etches of Si and SiO₂, and missed our mark. Three of those, all by halogens or their atoms, had a stage for which no path to a stable product was found, and the other five were off by 0.8 eV on average (about 80%). These checks, and any counts of repeated searches, are from calculations in our DFT code, another code. The quickest 26 of 28 steps that were searched afresh in both codes had the same sort of outcome, though in one a search found only a part of the path. Their r²SCAN+rVV10 barriers and other energies differed by a mean 0.018 eV (under 2%), and by at most 0.05 eV but for two reaction energies (0.13 and 0.28 eV), whose searches probably found different products. The other 2 weren't compared. RPBE has no dispersion term, so can put a state that dispersion binds, as it does a large adsorbed molecule, far too high. The methods' agreement is therefore also counted without it. A value “on a cluster” is a hybrid's on the slab, corrected to the named method on a cluster that is cut from it, and so isn't independent of that hybrid's."}, {"for": ["2, (*Si)SnF₃, bond to *Si (a back bond)"], "about": "Plane-wave PAW DFT on slabs in VASP 6.6.1, with no zero-point terms. A learned potential proposed the structures, r²SCAN+rVV10 converged them, and any other method is a single point on those. Where 17 saddles from the same search were set against experiments, mostly for small molecules on silicon and metals, r²SCAN+rVV10's energy from the gas was off by 0.38 eV on average (70% of their mean size), and too low in 16. Against seven measured activation energies of eliminations from silanes, halodisilanes and germanes in the gas, r²SCAN+rVV10 with zero-point terms was off by 0.18 eV on average (8%), and missed our mark on the changes between like reactions (0.28 eV off, or about 100% of their mean size). On those molecules ωB97M-V (7%) and CCSD(T) (5%) met our marks. The highest step of one atom's removal didn't predict the measured activation energies of eight whole etches of Si and SiO₂, and missed our mark. Three of those, all by halogens or their atoms, had a stage for which no path to a stable product was found, and the other five were off by 0.8 eV on average (about 80%). These checks, and any counts of repeated searches, are from calculations in our DFT code, another code. The quickest 26 of 28 steps that were searched afresh in both codes had the same sort of outcome, though in one a search found only a part of the path. Their r²SCAN+rVV10 barriers and other energies differed by a mean 0.018 eV (under 2%), and by at most 0.05 eV but for two reaction energies (0.13 and 0.28 eV), whose searches probably found different products. The other 2 weren't compared. RPBE has no dispersion term, so can put a state that dispersion binds, as it does a large adsorbed molecule, far too high. The methods' agreement is therefore also counted without it."}], "members": [{"member": "0, (*Si)₂(*SiF)SnF, bond to *Si (a back bond)", "r²SCAN+rVV10": -0.67, "HSE06-D3(BJ)": -0.55, "rev-vdW-DF2": -0.6, "RPBE": -0.19, "ωB97M-V on a cluster": -0.59}, {"member": "0, (*Si)₂(*SiF)SnF, bond to *SiF (a dimer bond)", "r²SCAN+rVV10": -0.67, "HSE06-D3(BJ)": -0.55, "rev-vdW-DF2": -0.6, "RPBE": -0.19, "ωB97M-V on a cluster": -0.57}, {"member": "1, (*Si)₂SnF₂, bond to *Si (a back bond)", "r²SCAN+rVV10": -0.47, "CCSD(T) on a cluster": -0.33, "HSE06-D3(BJ)": -0.34, "rev-vdW-DF2": -0.38, "RPBE": 0.01, "ωB97M-V on a cluster": -0.39}, {"member": "2, (*Si)SnF₃, bond to *Si (a back bond)", "note": "Earlier steps left its group in a pit, and the value includes the relief of any strain there.", "r²SCAN+rVV10": -0.49, "HSE06-D3(BJ)": -0.34, "rev-vdW-DF2": -0.37, "RPBE": 0.0}], "agreement": {"margin": 0.03, "all methods but RPBE and ωB97M-V on a cluster and CCSD(T) on a cluster": {"on_each_member's_sign": {"agree": 4, "disagree": 0}, "on_each_pair's_order": {"agree": 4, "disagree": 0, "too_close_to_tell": 2}}, "all methods": {"on_each_member's_sign": {"agree": 2, "disagree": 0, "too_close_to_tell": 2}, "on_each_pair's_order": {"agree": 4, "disagree": 0, "too_close_to_tell": 2}}, "HSE06-D3(BJ) against r²SCAN+rVV10": {"on_each_member's_sign": {"agree": 4, "disagree": 0}, "on_each_pair's_order": {"agree": 4, "disagree": 0, "too_close_to_tell": 2}, "mean_difference": 0.13, "mean_absolute_difference_as_percent_of_the_mean_size": 22.6, "mean_absolute_difference_in_changes_between_members_as_percent_of_their_mean_size": 12.8}, "rev-vdW-DF2 against r²SCAN+rVV10": {"on_each_member's_sign": {"agree": 4, "disagree": 0}, "on_each_pair's_order": {"agree": 4, "disagree": 0, "too_close_to_tell": 2}, "mean_difference": 0.0875, "mean_absolute_difference_as_percent_of_the_mean_size": 15.2, "mean_absolute_difference_in_changes_between_members_as_percent_of_their_mean_size": 21.8}, "RPBE against r²SCAN+rVV10": {"on_each_member's_sign": {"agree": 2, "disagree": 0, "too_close_to_tell": 2}, "on_each_pair's_order": {"agree": 4, "disagree": 0, "too_close_to_tell": 2}, "mean_difference": 0.483, "mean_absolute_difference_as_percent_of_the_mean_size": 83.9, "mean_absolute_difference_in_changes_between_members_as_percent_of_their_mean_size": 3.8}, "ωB97M-V on a cluster against r²SCAN+rVV10": {"on_each_member's_sign": {"agree": 3, "disagree": 0}, "on_each_pair's_order": {"agree": 2, "disagree": 0, "too_close_to_tell": 1}, "mean_difference": 0.0867, "mean_absolute_difference_as_percent_of_the_mean_size": 14.4, "mean_absolute_difference_in_changes_between_members_as_percent_of_their_mean_size": 10.0}}}, {"quantity": "the reaction energy, in eV", "methods_and_checks": [{"for": ["0, (*Si)₂(*SiF)SnF, bond to *Si (a back bond)", "0, (*Si)₂(*SiF)SnF, bond to *SiF (a dimer bond)", "1, (*Si)₂SnF₂, bond to *Si (a back bond)"], "about": "Plane-wave PAW DFT on slabs in VASP 6.6.1, with no zero-point terms. A learned potential proposed the structures, r²SCAN+rVV10 converged them, and any other method is a single point on those. Where 17 saddles from the same search were set against experiments, mostly for small molecules on silicon and metals, r²SCAN+rVV10's energy from the gas was off by 0.38 eV on average (70% of their mean size), and too low in 16. Against seven measured activation energies of eliminations from silanes, halodisilanes and germanes in the gas, r²SCAN+rVV10 with zero-point terms was off by 0.18 eV on average (8%), and missed our mark on the changes between like reactions (0.28 eV off, or about 100% of their mean size). On those molecules ωB97M-V (7%) and CCSD(T) (5%) met our marks. The highest step of one atom's removal didn't predict the measured activation energies of eight whole etches of Si and SiO₂, and missed our mark. Three of those, all by halogens or their atoms, had a stage for which no path to a stable product was found, and the other five were off by 0.8 eV on average (about 80%). These checks, and any counts of repeated searches, are from calculations in our DFT code, another code. The quickest 26 of 28 steps that were searched afresh in both codes had the same sort of outcome, though in one a search found only a part of the path. Their r²SCAN+rVV10 barriers and other energies differed by a mean 0.018 eV (under 2%), and by at most 0.05 eV but for two reaction energies (0.13 and 0.28 eV), whose searches probably found different products. The other 2 weren't compared. RPBE has no dispersion term, so can put a state that dispersion binds, as it does a large adsorbed molecule, far too high. The methods' agreement is therefore also counted without it. A value “on a cluster” is a hybrid's on the slab, corrected to the named method on a cluster that is cut from it, and so isn't independent of that hybrid's."}, {"for": ["2, (*Si)SnF₃, bond to *Si (a back bond)"], "about": "Plane-wave PAW DFT on slabs in VASP 6.6.1, with no zero-point terms. A learned potential proposed the structures, r²SCAN+rVV10 converged them, and any other method is a single point on those. Where 17 saddles from the same search were set against experiments, mostly for small molecules on silicon and metals, r²SCAN+rVV10's energy from the gas was off by 0.38 eV on average (70% of their mean size), and too low in 16. Against seven measured activation energies of eliminations from silanes, halodisilanes and germanes in the gas, r²SCAN+rVV10 with zero-point terms was off by 0.18 eV on average (8%), and missed our mark on the changes between like reactions (0.28 eV off, or about 100% of their mean size). On those molecules ωB97M-V (7%) and CCSD(T) (5%) met our marks. The highest step of one atom's removal didn't predict the measured activation energies of eight whole etches of Si and SiO₂, and missed our mark. Three of those, all by halogens or their atoms, had a stage for which no path to a stable product was found, and the other five were off by 0.8 eV on average (about 80%). These checks, and any counts of repeated searches, are from calculations in our DFT code, another code. The quickest 26 of 28 steps that were searched afresh in both codes had the same sort of outcome, though in one a search found only a part of the path. Their r²SCAN+rVV10 barriers and other energies differed by a mean 0.018 eV (under 2%), and by at most 0.05 eV but for two reaction energies (0.13 and 0.28 eV), whose searches probably found different products. The other 2 weren't compared. RPBE has no dispersion term, so can put a state that dispersion binds, as it does a large adsorbed molecule, far too high. The methods' agreement is therefore also counted without it."}], "members": [{"member": "0, (*Si)₂(*SiF)SnF, bond to *Si (a back bond)", "r²SCAN+rVV10": 0.0, "HSE06-D3(BJ)": 0.33, "rev-vdW-DF2": 0.1, "RPBE": 0.48, "ωB97M-V on a cluster": 0.19}, {"member": "0, (*Si)₂(*SiF)SnF, bond to *SiF (a dimer bond)", "note": "It's to the lowest product found. The path's own is -0.68 eV in r²SCAN+rVV10. ", "r²SCAN+rVV10": -0.75, "HSE06-D3(BJ)": -0.45, "rev-vdW-DF2": -0.6, "RPBE": -0.03}, {"member": "1, (*Si)₂SnF₂, bond to *Si (a back bond)", "r²SCAN+rVV10": -0.19, "CCSD(T) on a cluster": 0.0, "HSE06-D3(BJ)": 0.1, "rev-vdW-DF2": -0.11, "RPBE": 0.22, "ωB97M-V on a cluster": -0.08}, {"member": "2, (*Si)SnF₃, bond to *Si (a back bond)", "note": "Earlier steps left its group in a pit, and the value includes the relief of any strain there.", "r²SCAN+rVV10": 0.77, "HSE06-D3(BJ)": 0.78, "rev-vdW-DF2": 0.71, "RPBE": -0.33}], "agreement": {"margin": 0.03, "all methods but RPBE and ωB97M-V on a cluster and CCSD(T) on a cluster": {"on_each_member's_sign": {"agree": 2, "disagree": 1, "too_close_to_tell": 1}, "on_each_pair's_order": {"agree": 6, "disagree": 0}}, "all methods": {"on_each_member's_sign": {"agree": 0, "disagree": 2, "too_close_to_tell": 2}, "on_each_pair's_order": {"agree": 3, "disagree": 3}}, "HSE06-D3(BJ) against r²SCAN+rVV10": {"on_each_member's_sign": {"agree": 2, "disagree": 1, "too_close_to_tell": 1}, "on_each_pair's_order": {"agree": 6, "disagree": 0}, "mean_difference": 0.233, "mean_absolute_difference_as_percent_of_the_mean_size": 54.4, "mean_absolute_difference_in_changes_between_members_as_percent_of_their_mean_size": 20.4}, "rev-vdW-DF2 against r²SCAN+rVV10": {"on_each_member's_sign": {"agree": 3, "disagree": 0, "too_close_to_tell": 1}, "on_each_pair's_order": {"agree": 6, "disagree": 0}, "mean_difference": 0.0675, "mean_absolute_difference_as_percent_of_the_mean_size": 22.8, "mean_absolute_difference_in_changes_between_members_as_percent_of_their_mean_size": 13.7}, "RPBE against r²SCAN+rVV10": {"on_each_member's_sign": {"agree": 0, "disagree": 2, "too_close_to_tell": 2}, "on_each_pair's_order": {"agree": 3, "disagree": 3}, "mean_difference": 0.127, "mean_absolute_difference_as_percent_of_the_mean_size": 158.5, "mean_absolute_difference_in_changes_between_members_as_percent_of_their_mean_size": 116.4}, "ωB97M-V on a cluster against r²SCAN+rVV10": {"on_each_member's_sign": {"agree": 1, "disagree": 0, "too_close_to_tell": 1}, "on_each_pair's_order": {"agree": 1, "disagree": 0}, "mean_difference": 0.15, "mean_absolute_difference_as_percent_of_the_mean_size": 157.9, "mean_absolute_difference_in_changes_between_members_as_percent_of_their_mean_size": 42.1}}}]}